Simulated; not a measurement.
{"formula": "CoMn2RuN4", "space_group": "P1", "property": "plasma frequency and Fermi velocity", "method": {"name": "r²SCAN", "program": "The DFT code and BoltzTraP2 26.3.1", "known_error": "In our tests on 28 metals, its plasma frequencies missed the measured ones by 13% in the median and were mostly too high, most of all in the magnets Fe and FeSn, at 1.7 and 2.6 times the measured."}, "notes": ["BoltzTraP2 interpolated the bands from 1786 irreducible k-points. The sums over the Fermi surface are at 300 K, without spin–orbit coupling. The plasma frequency is Drude's, unscreened. All electrons are taken to have one mean free path λ, which isn't calculated. Correlations that make electrons heavier are left out.", "These are the figures of the magnetic order that is given, and can change much with that order.", "The remaining notes are on the crystal's structure and ground state.", "r²SCAN can give a metal moments that are too large, or that the real one lacks, and can choose the wrong order.", "r²SCAN puts the magnetic metals Cr, Fe and Co too low in energy beside many of their compounds, so this crystal's energy above the hull may be too high."], "caution": "The crystal's structure or ground state is in some doubt; see the notes after the results.", "values": {"plasma_frequency_eV": 1.83, "rms_fermi_velocity_1e5_m_per_s": 1.77, "resistivity_times_mean_free_path_1e-16_ohm_m2": 28.0, "lowest_plasma_frequency_eV": 1.37, "highest_plasma_frequency_eV": 2.16, "resistivity_times_mean_free_path_along_best_axis_1e-16_ohm_m2": 20.9, "resistivity_times_mean_free_path_along_worst_axis_1e-16_ohm_m2": 43.6}, "structure": {"cell": {"a": 4.302, "b": 4.475, "c": 5.344, "alpha": 114.45, "beta": 113.18, "gamma": 90.14}, "sites": [["Co", "1a", 0, 0, 0], ["Mn", "1a", 0.5708, 0.5011, 0.0175], ["Mn", "1a", 0.7928, 0.2749, 0.5154], ["Ru", "1a", 0.2738, 0.7194, 0.5073], ["N", "1a", 0.1744, 0.6294, 0.795], ["N", "1a", 0.4001, 0.3547, 0.2402], ["N", "1a", 0.6474, 0.1204, 0.7364], ["N", "1a", 0.9131, 0.8955, 0.276]], "relaxed_in": "r²SCAN", "starting_structure": "a calculated one from the Open Quantum Materials Database"}, "ground_state": {"method": "r²SCAN", "program": "dft", "energy_above_hull_meV_per_atom": 156, "magnetic_order": "antiferromagnetic"}, "notes_on_the_results": {"notes": ["The plasma frequency is 2.16 eV at 21° from [011], 1.88 at 10° from b and 1.37 at 10° from the normal to the bc plane, with a root mean square of 1.83. On their own k-mesh, these sums have 0.43 states per eV and atom at the Fermi level.", "The resistivity times λ is 20.9 × 10⁻¹⁶ Ω m² at 22° from [011], 27.7 at 11° from b and 43.6 at 10° from the normal to the bc plane, with a harmonic mean of 28.0.", "The remaining notes are on the crystal's structure and ground state.", "The crystal's relaxation began in space group I-4 with 8 atoms in the primitive cell, and didn't keep that symmetry.", "Against the structure on which the magnetic orders were first compared, the lowest one's relaxation strains the crystal by up to 2.3% and shifts atoms by up to 0.16 Å."]}, "run_times": {"this_property": ["r²SCAN single point with band energies, 7 runs (16 atoms, 512 k-points, spin-polarised): from 68 s (bands at 248 k-points) to 1.8 min (bands at 596 k-points) on 16 vCPUs (AMD EPYC), summing to 11 min.", "BoltzTraP2, band interpolation and Boltzmann transport, 3 runs (16 atoms, 14 bands): from 4 s (248 irreducible k-points) to 21 s (1,786 irreducible k-points) on 4 vCPUs (AMD EPYC), summing to 30 s.", "Together these used 3.0 vCPU-hours."]}}